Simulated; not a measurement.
{"formula": "CaCuGe3", "space_group": "I4mm", "property": "optical response and colour of a metal", "method": {"name": "r²SCAN", "program": "dft", "known_error": "In our tests on 21 metals, its reflectance near 633 nm missed the measured one by 4 percentage points in the median, but by 19 to 28 in copper, TiN and AuAl₂, and in an earlier test by 38 in VN."}, "notes": ["The spectrum is that of independent particles, without local fields or spin–orbit coupling. The free electrons' damping isn't calculated, but taken as 0.1 eV. The transitions between bands are smeared by 0.1 eV, and their lifetimes, which would smooth peaks and dips, are left out.", "A reflectance is a flat surface's at normal incidence, and the colour is that of its mirror reflection in daylight. They and ε are means over polarisations. The film is free-standing and has that mean ε, and the sunlight is AM1.5G. The sphere is far smaller than the wavelength, and a value for a range is a mean over photon energy. The dip is the lowest clear local minimum from 390 to 750 nm, and its place is only rough.", "r²SCAN puts the filled d bands of Cu too high, so any transitions from them begin too low, in a true metal by some tenths of an eV.", "The lowest plasmon is taken as the first energy at which ε₁ rises through zero with an ε₂ under 2, or under 5 if that zero is sharp. The strongest peak of energy loss can lie far higher. Over 8 eV ε₁ often grazes zero, so the plasmon can be many eV wide, and another zero could have counted. Its energy hasn't been tested against measurement."], "caution": "The crystal's structure or ground state is in some doubt; see the notes after the results.", "structure": {"cell": {"a": 4.385, "c": 9.901}, "sites": [["Ca", "2a", 0, 0, 0], ["Cu", "2a", 0, 0, 0.358], ["Ge", "2a", 0, 0, 0.5971], ["Ge", "4b", 0, 0.5, 0.2465]], "relaxed_in": "r²SCAN", "starting_structure": "a calculated one from the Open Quantum Materials Database"}, "values": {"unscreened_plasma_energy_of_free_electrons_eV": 5.52, "least_unscreened_plasma_energy_over_polarisations_eV": 2.45, "polarisation_of_plasmon_and_onset": "across c", "lowest_plasmon_eV": 15.07, "interband_onset_eV": null, "reflectance_percent": {"450 nm": 58, "550 nm": 55, "633 nm": 60, "650 nm": 61}, "permittivity_at_633_nm": {"ε1": -2.0, "ε2": 22}, "dip_in_reflectance": {"wavelength_nm": 570, "reflectance_percent": 54}, "interband_ε2": {"0.5 eV": 37, "0.75 eV": 39, "1 eV": 31, "1.25 eV": 27, "1.5 eV": 22, "2 eV": 20, "3 eV": 21, "5 eV": 7.0}, "plasmonic_quality_−ε1/ε2_at_633_nm": 0.09, "colour_CIELAB": {"L*": 80, "a*": 2, "b*": -2, "C*": 2}, "sunlight_absorbed_by_an_opaque_piece_percent": 38, "daylight_through_a_10_nm_film_percent": 21, "width_of_hyperbolic_range_eV": 0.0, "absorption_of_a_small_sphere_in_water_um2_per_um3": {"400 to 700 nm": 11, "700 to 1350 nm": 3.5}, "mean_interband_ε2_from_800_to_2500_nm": 31}, "ground_state": {"method": "r²SCAN", "program": "dft", "energy_above_hull_meV_per_atom": 94, "magnetic_order": "none"}, "notes_on_the_results": {"notes": ["The free electrons' plasma energy is 5.52 eV (6.5 across c and 2.5 along c). The plasmon is given for light polarised across c, where the crystal conducts best. With the transitions between bands, the lowest plasmon lies at 15.07 eV, where that polarisation's ε₁ rises through zero and ε₂, with the free electrons' part, is 0.31.", "For light polarised across c, the ε₂ of the transitions between bands is already over 1 at 0.3 eV, the lowest energy that is looked at, so no onset is given. A clear window, in which it stays under 1 just above the plasmon, is looked for only where the plasmon lies under 5 eV.", "At 633 nm, by axis, ε is −8.5 + 20i across c and 11 + 27i along c. Depending on the polarisation, it reflects 63% across c and 54% along c, a contrast of 9 points.", "The absorption of a small sphere of it in water has no strong, clear peak between 0.5 and 5 eV, but rises to 76 μm² per μm³ by 5 eV. The sphere's plasmon needs ε₁ near −3.5 and a small ε₂.", "From 0.52 eV to 3.23 eV, ε₁ is negative for one polarisation and positive for another. But to count as hyperbolic it has to be larger in size than ε₂ in both, and no such range is 0.05 eV wide. Within that stretch it comes nearest at 0.85 eV, where ε is −40 + 54i across c and 11 + 15i along c.", "The remaining notes are on the crystal's structure and ground state.", "Another structure of this formula, one from Alexandria in space group P2/m, lies 33 meV per atom below the crystal."]}, "run_times": {"this_property": ["r²SCAN single point with independent-particle optics (5 atoms, 600 k-points, 71 bands, k·p interpolation between the k-points): 58 s on 4 vCPUs (Intel Xeon)."]}}